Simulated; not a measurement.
{"formula": "CrRh4IrGa2", "space_group": "P4/mmm", "property": "orbital make-up of the electronic states", "method": {"name": "r²SCAN, with Löwdin's projections of the states", "program": "our DFT code", "known_error": "In our tests on 61 crystals, our DFT code and VASP agreed within 0.05 eV on a centre and 1 point on a share nine times in ten, but another choice of orbitals often changes a share by 10 to 60% of itself, and typically moves a centre by 0.1 eV, or by 0.3 for an early metal's d and 0.7 for a metal's p."}, "notes": ["Our DFT code projects the states on free atoms' orbitals, made orthogonal by Löwdin's method, and our own script averages over energy, so counts and shares are approximate.", "A shell's centre is the mean energy of the middle 80% of its filled states, over all its element's atoms, and its marks are the means around their 10% and 90% points. Its count includes its share of the bonds, so a formally empty shell has one too.", "Energies are from the Fermi level, and states are counted down to −12 eV, or −17 for Cr 3d, Ga 4s and Ga 4p. A shell may have gaps between its marks, so its centre is a mean and needn't be a level. Weight in a distant band can pull a mark far out, and the centre too.", "Densities of states are of both spins, and are converged to about 5%, except beside narrow peaks and in dips. Those at the Fermi level are averaged over about 0.1 eV, so beside a steep edge they take in its tail.", "The rest of the states lies in shells that aren't named, such as most elements' outer s, or in no orbital, as between the atoms. Most metals' empty p shells aren't projected on, so their neighbours' counts and shares take in part of that weight.", "These states are calculated without spin–orbit coupling, which would split Ir 5d.", "The remaining notes are on the crystal's structure and ground state.", "r²SCAN puts the magnetic metals Cr, Fe and Co too low in energy beside many of their compounds, so one that has been made can seem unstable, most of all where that element is among its competing phases.", "r²SCAN can give a metal moments that are too large, or that the real one lacks, and can choose the wrong order."], "caution": "The crystal's structure or ground state is in some doubt; see the notes after the results.", "values": {"filled_shells": {"Cr 3d": {"electrons_per_atom": 4.9, "centre_eV": -2.21, "lower_mark_eV": -4.7, "upper_mark_eV": -0.7}, "Rh 4d": {"electrons_per_atom": 8.3, "centre_eV": -2.85, "lower_mark_eV": -5.1, "upper_mark_eV": -0.8}, "Ir 5d": {"electrons_per_atom": 7.8, "centre_eV": -3.09, "lower_mark_eV": -5.3, "upper_mark_eV": -0.6}, "Ga 4s": {"electrons_per_atom": 1.2, "centre_eV": -7.34, "lower_mark_eV": -9.1, "upper_mark_eV": -1.6}, "Ga 4p": {"electrons_per_atom": 2.2, "centre_eV": -4.03, "lower_mark_eV": -6.4, "upper_mark_eV": -1.1}}, "states_at_the_fermi_level_per_eV_per_atom": 0.52, "mean_states_per_eV_per_atom_in_ranges_from_the_fermi_level": {"−1.5 to 0 eV": 1.09, "−0.3 to 0 eV": 0.53, "0 to 0.3 eV": 0.46, "0 to 1.5 eV": 0.54}, "shares_at_the_fermi_level_percent": {"Rh 4d": 48, "Ir 5d": 23, "Cr 3d": 10, "Ga 4p": 9, "Ga 4s": 2, "the rest": 8}, "states_at_the_fermi_level_per_eV_per_atom_of_its_element": {"Cr 3d": 0.41, "Rh 4d": 0.5, "Ir 5d": 0.93, "Ga 4s": 0.05, "Ga 4p": 0.19}}, "structure": {"cell": {"a": 3.886, "c": 7.244}, "sites": [["Cr", "1a", 0, 0, 0], ["Rh", "4i", 0, 0.5, 0.2431], ["Ir", "1d", 0.5, 0.5, 0.5], ["Ga", "1b", 0, 0, 0.5], ["Ga", "1c", 0.5, 0.5, 0]], "relaxed_in": "r²SCAN", "starting_structure": "a calculated one from the Open Quantum Materials Database"}, "ground_state": {"method": "r²SCAN", "program": "our DFT code", "energy_above_hull_meV_per_atom": 70, "magnetic_order": "antiferromagnetic", "kind_of_order_is_decided_in_this_method": false}, "notes_on_the_results": {"notes": ["Within 1.5 eV of the Fermi level the density of states, per eV and atom and averaged over about 0.1 eV, is highest (1.58) at −0.95 eV. Within 1.5 eV of the Fermi level it is lowest (0.22) at +1.40 eV.", "The remaining notes are on the crystal's structure and ground state.", "The magnetic order is undecided, since the lowest states are too close to rank with confidence."]}, "run_times": {"this_property": ["Our DFT code, r²SCAN single point with density of states (16 atoms, 243 k-points, 1,445-point k-mesh for the density of states, spin-polarised): 35 s on 16 vCPUs (AMD EPYC)."]}}